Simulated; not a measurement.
{"formula": "BaAs2O6", "space_group": "P-31m", "property": "elastic stiffness", "method": {"name": "r²SCAN, from the stresses under strains of about 1% with the atoms relaxed, at 0 K", "program": "dft", "known_error": "In our tests of r²SCAN on semiconductors and insulators without moments, the bulk modulus was typically 6% from the measured one (167 crystals), and the shear modulus 4%, mostly too high (57)."}, "notes": ["The constants are the independent ones, in Voigt's notation, with x along a and y in the plane of a and b.", "The first three moduli are a polycrystal's, as Hill's means of Reuss's and Voigt's bounds, and they give the sound speeds and the Debye temperature. The hydrostatic bulk modulus is a single crystal's, in the limit of zero pressure. The minimum conductivity is Cahill's estimate of what vibrations alone would carry in the same solid fully disordered, at high temperature, and isn't the crystal's.", "An elastically stable crystal can still have unstable vibrations.", "The remaining notes are on the crystal's structure and ground state.", "The gap in r²SCAN is typically 20 to 30% too narrow, by our tests."], "values": {"bulk_modulus_GPa": 120, "shear_modulus_GPa": 58.7, "young_modulus_GPa": 151, "poisson_ratio": 0.29, "elastically_stable": true, "elastic_constants_GPa": {"C11": 265, "C12": 99.9, "C13": 56.3, "C33": 165, "C44": 42.0, "C15": 21.4}, "density_g_per_cm3": 5.22, "hydrostatic_bulk_modulus_GPa": 115, "bulk_modulus_bounds_GPa": [115, 124], "shear_modulus_bounds_GPa": [51.8, 65.5], "universal_anisotropy_index": 1.4, "bulk_over_shear_modulus": 2.04, "young_moduli_along_x_y_z_GPa": [199, 199, 148], "linear_compressibilities_along_x_y_z_per_TPa": [2.02, 2.02, 4.68], "longitudinal_sound_speed_km_per_s": 6.16, "transverse_sound_speed_km_per_s": 3.35, "mean_sound_speed_km_per_s": 3.74, "debye_temperature_K": 467, "minimum_lattice_thermal_conductivity_W_per_m_K": 1.3}, "structure": {"cell": {"a": 4.898, "c": 5.867}, "sites": [["Ba", "1a", 0, 0, 0], ["As", "2d", "1/3", "2/3", 0.5], ["O", "6k", 0.3873, 0, 0.3221]], "relaxed_in": "r²SCAN", "starting_structure": "a calculated one from the Open Quantum Materials Database"}, "ground_state": {"method": "r²SCAN", "program": "dft", "energy_above_hull_meV_per_atom": 0, "magnetic_order": "none"}, "run_times": {"this_property": ["r²SCAN relaxation in a fixed cell for the elastic constants, 4 runs (9 atoms, 180 k-points): from 8 s (4 steps) to 11 s (5 steps) on 16 vCPUs, summing to 37 s.", "r²SCAN relaxation in a fixed cell for the elastic constants (9 atoms, 180 k-points, 2 steps): 14 s on 4 vCPUs (Intel Xeon).", "Together these used 11 vCPU-minutes."]}}